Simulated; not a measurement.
{"formula": "Li3Cr3SiO8", "space_group": "R-3m", "property": "orbital make-up of the electronic states", "method": {"name": "r²SCAN+U (U = 1 eV on Cr), with Löwdin's projections of the states", "program": "our DFT code", "known_error": "In our tests on eleven compounds of Cr to Ni, VASP's U, which acts on other orbitals than our DFT code's, gave the d states 1 to 9 points more of the valence edge, in one made the lowest empty state another band's, and moved the d states' centre up by up to 0.4 eV and the anion's p down by up to 0.6 in the five where those were compared, while another choice of orbitals often changes a share by 10 to 60% of itself."}, "notes": ["Our DFT code projects the states on free atoms' orbitals, made orthogonal by Löwdin's method, and our own script averages over energy, so counts and shares are approximate.", "A shell's centre is the mean energy of the middle 80% of its filled states, over all its element's atoms, and its marks are the means around their 10% and 90% points. Its count includes its share of the bonds, so a formally empty shell has one too.", "What a shell has below the lowest energy that is counted, as in the 2s bands of N, O and F, is left out, so its count can be short.", "Energies are from the valence-band top, and states are counted down to −12 eV. A shell may have gaps between its marks, so its centre is a mean and needn't be a level. Weight in a distant band can pull a mark far out, and the centre too.", "The U lowers the filled states of the shell that it acts on and raises the empty ones, so these figures depend on its size.", "The shares of the highest filled and the lowest empty state are means over any states that are degenerate with them. Those within 0.3 eV can differ, since a flatter band nearby can outweigh that state.", "The rest of the states lies in shells that aren't named, such as most elements' outer s, or in no orbital, as between the atoms. Most metals' empty p shells aren't projected on, so their neighbours' counts and shares take in part of that weight.", "The remaining notes are on the crystal's structure and ground state.", "In our tests on oxides, the gap in r²SCAN with a U missed measured ones by 0.5 eV on average, and was about as often too wide as too narrow.", "r²SCAN+U can choose the wrong magnetic order, or give one to a crystal that really has none."], "caution": "The crystal's structure or ground state is in some doubt; see the notes after the results.", "structure": {"cell": {"a": 5.722, "c": 14.411}, "sites": [["Li", "9d", 0.5, 0, 0.5], ["Cr", "9e", 0.5, 0, 0], ["Si", "3a", 0, 0, 0], ["O", "6c", 0, 0, 0.2577], ["O", "18h", 0.1509, 0.8491, 0.0692]], "relaxed_in": "r²SCAN+U (U = 1 eV on Cr)", "starting_structure": "a calculated one from the Alexandria database"}, "values": {"filled_shells": {"Cr 3d": {"electrons_per_atom": 4.1, "centre_eV": -2.21, "lower_mark_eV": -5.6, "upper_mark_eV": -0.3}, "Si 3p": {"electrons_per_atom": 0.8, "centre_eV": -5.64, "lower_mark_eV": -6.2, "upper_mark_eV": -2.8}, "O 2p": {"electrons_per_atom": 5.1, "centre_eV": -3.61, "lower_mark_eV": -6.0, "upper_mark_eV": -1.5}}, "shares_within_0.3_eV_of_the_valence_band_top_percent": {"Cr 3d": 64, "O 2p": 33, "the rest": 3}, "shares_within_0.3_eV_of_the_conduction_band_bottom_percent": {"Cr 3d": 74, "O 2p": 17, "Si 3p": 1, "the rest": 8}, "shares_of_the_highest_filled_state_percent": {"Cr 3d": 60, "O 2p": 37, "the rest": 3}, "shares_of_the_lowest_empty_state_percent": {"Cr 3d": 75, "O 2p": 14, "Si 3p": 1, "the rest": 9}}, "ground_state": {"method": "r²SCAN+U", "program": "our DFT code", "energy_above_hull_meV_per_atom": 31, "magnetic_order": "antiferromagnetic", "kind_of_order_is_decided_in_this_method": false}, "notes_on_the_results": {"notes": ["The remaining notes are on the crystal's structure and ground state.", "The magnetic order is undecided, since the lowest states are too close to rank with confidence.", "A non-collinear magnetic order, of which none was calculated, is likely to be lower.", "In its magnetic order, a distortion shifts atoms by up to 0.02 Å, which is averaged out in the structure that is given."]}, "run_times": {"this_property": ["Our DFT code, r²SCAN+U single point with density of states (30 atoms, 75 k-points, 700-point k-mesh for the density of states, spin-polarised): 2.0 min on 16 vCPUs (AMD EPYC)."]}}